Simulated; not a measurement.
{"formula": "CaAl4O7", "space_group": "C2/c", "property": "Seebeck coefficient against doping and temperature", "of": {"carriers": "electrons"}, "method": {"name": "Boltzmann equation at a constant relaxation time, on HSE06's bands with spin–orbit coupling, as our own script fitted them to its levels and r²SCAN's", "program": "The DFT code and BoltzTraP2 26.3.1", "known_error": "In our only tests with gaps over 1 eV in r²SCAN, on three oxides and TiCoSb, whose gaps reach 2.2 eV, it fell short of all 14 measured coefficients, typically by a third."}, "notes": ["BoltzTraP2 interpolated the bands from 97 k-points that symmetry leaves distinct, and misses further points near the edges by about 2 meV.", "Each mass is that of one parabolic band with as many electrons and the same conductivity or Seebeck coefficient.", "The values without an axis are for grains of all orientations side by side. In so low a symmetry the axes are the conductivity's principal ones, which are found anew at each doping and temperature.", "While one sign of carrier conducts, the coefficient depends on how the relaxation time changes with energy, and not on its length. The second set of values has scattering in proportion to the density of states, which in doped crystals missed measurements by more, nearly always falling short, and sometimes had the wrong sign.", "The highest power factor is sought among the dopings of 10¹⁷ to 10²¹ per cm³ that give the coefficient the carriers' own sign, and leave the Fermi level within 0.5 eV of the gap.", "Doping only moves the Fermi level in the static crystal's bands, which is crude at 10²¹ per cm³. Phonon drag and polarons are left out, and whether the crystal can be so doped or so heated isn't calculated.", "The remaining notes are on the crystal's structure and ground state.", "A crystal with this formula and space group has been made, but this one began from another, predicted structure, and needn't have the same arrangement of atoms.", "The gap in r²SCAN is typically 20 to 30% too narrow, by our tests."], "caution": "Some of these results are doubtful; see the notes after them.", "values": {"net_doping_per_cm3": [1e+18, 1e+19, 1e+20, 1e+21], "seebeck_coefficient_microvolt_per_K": {"300 K": [-392, -202, -62, null], "600 K": [-481, -286, -115, null], "900 K": [-535, -338, -156, null]}, "seebeck_coefficient_with_scattering_by_density_of_states_microvolt_per_K": {"300 K": [-343, -161, -39, null], "600 K": [-433, -240, -79, null], "900 K": [-485, -289, -114, null]}, "seebeck_coefficient_by_axis_microvolt_per_K": {"best conducting": {"300 K": [-392, -202, -62, null], "600 K": [-482, -286, -115, null], "900 K": [-535, -338, -156, null]}, "second": {"300 K": [-392, -202, -62, null], "600 K": [-481, -286, -115, null], "900 K": [-535, -338, -156, null]}, "third": {"300 K": [-392, -202, -62, null], "600 K": [-481, -286, -115, null], "900 K": [-534, -338, -156, null]}}, "conductivity_over_relaxation_time_1e18_per_ohm_m_s": {"300 K": [0.061, 0.61, 5.9, null], "600 K": [0.06, 0.6, 5.8, null], "900 K": [0.058, 0.58, 5.7, null]}, "conductivity_over_relaxation_time_by_axis_1e18_per_ohm_m_s": {"best conducting": {"300 K": [0.062, 0.62, 6.0, null], "600 K": [0.061, 0.61, 5.9, null], "900 K": [0.06, 0.59, 5.8, null]}, "second": {"300 K": [0.062, 0.61, 5.9, null], "600 K": [0.06, 0.6, 5.8, null], "900 K": [0.059, 0.58, 5.7, null]}, "third": {"300 K": [0.06, 0.6, 5.7, null], "600 K": [0.058, 0.58, 5.6, null], "900 K": [0.057, 0.57, 5.5, null]}}, "fermi_level_above_the_conduction_band_bottom_eV": {"300 K": [-0.05, 0.02, 0.17, null], "600 K": [-0.16, -0.03, 0.15, null], "900 K": [-0.29, -0.1, 0.13, null]}, "conductivity_mass_in_electron_masses": {"300 K": [0.46, 0.46, 0.48, null], "600 K": [0.47, 0.47, 0.49, null], "900 K": [0.48, 0.48, 0.5, null]}, "seebeck_mass_in_electron_masses": {"300 K": [0.45, 0.45, 0.46, null], "600 K": [0.45, 0.46, 0.46, null], "900 K": [0.46, 0.46, 0.46, null]}, "highest_power_factor_over_relaxation_time_1e10_W_per_m_K2_s": {"300 K": 2.8, "600 K": 7.7, "900 K": 14}, "doping_at_that_power_factor_per_cm3": {"300 K": 3e+19, "600 K": 7e+19, "900 K": 1e+20}, "seebeck_coefficient_at_that_power_factor_microvolt_per_K": {"300 K": -130, "600 K": -134, "900 K": -133}, "gap_of_these_bands_eV": 6.17}, "structure": {"cell": {"a": 12.647, "b": 9.104, "c": 5.207, "beta": 98.29}, "sites": [["Ca", "4e", 0, 0.1456, 0.25], ["Al", "8f", 0.1099, 0.4414, 0.5077], ["Al", "8f", 0.1704, 0.0938, 0.7213], ["O", "4e", 0, 0.4954, 0.25], ["O", "8f", 0.1147, 0.041, -0.0057], ["O", "8f", 0.1167, 0.2557, 0.5839], ["O", "8f", 0.1908, 0.4416, 0.2343]], "relaxed_in": "r²SCAN", "starting_structure": "a calculated one from the Open Quantum Materials Database"}, "ground_state": {"method": "r²SCAN", "program": "dft", "energy_above_hull_meV_per_atom": 52, "magnetic_order": "none"}, "notes_on_the_results": {"notes": ["The bands are r²SCAN's, corrected by a fit to HSE06's own levels at 38 k-points. Near the edges the fit misses a point that is left out of it by about 2 meV, on average.", "The bands have a gap of 6.17 eV, against a gap of 5.10 eV in r²SCAN with spin–orbit coupling.", "Within 0.3 eV of their bottom, the conduction bands have minima at Γ (one valley).", "A null Seebeck coefficient at one doping is where the Fermi level would lie over 0.5 eV beyond the gap, which wasn't calculated.", "The remaining notes are on the crystal's structure and ground state.", "Another structure of this formula, a measured one (COD 3500014) in space group C2/c too but with its atoms arranged differently, lies 49 meV per atom below the crystal."]}, "run_times": {"this_property": ["r²SCAN+SOC single point with band energies, 4 runs (24 atoms, 30 k-points): from 12 s (bands at 8 k-points) to 47 s (bands at 81 k-points) on 16 vCPUs (AMD EPYC), summing to 1.7 min.", "Gaussian-process model of a hybrid's correction to the bands, 3 runs: 1 to 2 s each on 4 vCPUs (Intel Xeon), summing to 5 s.", "HSE06+SOC single point with band energies, 2 runs (24 atoms, 18 k-points, light settings): 93 s (bands at 12 k-points) and 2.3 min (bands at 18 k-points) on 16 vCPUs (AMD EPYC).", "BoltzTraP2, band interpolation and Boltzmann transport (24 atoms, 16 bands, 97 irreducible k-points): 6 s on 4 vCPUs (Intel Xeon).", "BoltzTraP2, band interpolation and search for valleys (24 atoms, 16 bands, 97 irreducible k-points): 3 s on 4 vCPUs (Intel Xeon).", "Together these used 91 vCPU-minutes."]}}